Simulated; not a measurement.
{"series": "Ions by the loss of OEt from P(OEt)ₙ, in the gas", "what_changes": "the number of OEt ligands, n", "about": "These values are gathered from the members' own records, and the series may have further members that aren't given here. A pair of members is compared in the methods that have both. The methods disagree on it if two put it in opposite orders, each by more than any stated margin, and it's otherwise too close to tell if one is within that margin. Signs are counted likewise. A percentage is null where the mean size is within the margin. Agreement between methods doesn't show that they're right.", "quantities": [{"quantity": "the threshold at 0 K of dissociative attachment, with the electron on what is lost, in eV", "methods_and_checks": ["A threshold is the least energy that an electron has to bring for the parts at rest, with no barrier or resonance calculated, and a negative one means that the step gives out energy. Single points in PySCF, in a triple-zeta basis with diffuse functions (quadruple zeta for CCSD(T)), on ωB97X-D3(BJ) structures, with a shared spin–orbit shift and, unless the value is vertical, zero-point energy. A member may never have been made. Each ion has the lowest form that any start reached. Other isomers weren't searched for, and may lie lower. Thresholds of attachment aren't checked against measurements."], "members": [{"member": "e⁻ + P(OEt) → P + OEt⁻", "ωB97M-V": 1.76, "PBE0-D3(BJ)": 1.75, "r²SCAN-D4": 1.69, "B2GP-PLYP-D3(BJ)": 1.67, "CCSD(T)": 1.55}, {"member": "e⁻ + P(OEt)2 → P(OEt) + OEt⁻", "ωB97M-V": 2.05, "PBE0-D3(BJ)": 1.94, "r²SCAN-D4": 1.86, "B2GP-PLYP-D3(BJ)": 1.93, "CCSD(T)": 1.94}, {"member": "e⁻ + P(OEt)3 → P(OEt)2 + OEt⁻", "ωB97M-V": 2.39, "PBE0-D3(BJ)": 2.23, "r²SCAN-D4": 2.14, "B2GP-PLYP-D3(BJ)": 2.29, "CCSD(T)": 2.37}], "agreement": {"margin": 0.05, "all methods": {"on_each_member's_sign": {"agree": 3, "disagree": 0}, "on_each_pair's_order": {"agree": 3, "disagree": 0}}, "PBE0-D3(BJ) against ωB97M-V": {"on_each_member's_sign": {"agree": 3, "disagree": 0}, "on_each_pair's_order": {"agree": 3, "disagree": 0}, "mean_difference": -0.0933, "mean_absolute_difference_as_percent_of_the_mean_size": 4.5, "mean_absolute_difference_in_changes_between_members_as_percent_of_their_mean_size": 23.8}, "r²SCAN-D4 against ωB97M-V": {"on_each_member's_sign": {"agree": 3, "disagree": 0}, "on_each_pair's_order": {"agree": 3, "disagree": 0}, "mean_difference": -0.17, "mean_absolute_difference_as_percent_of_the_mean_size": 8.2, "mean_absolute_difference_in_changes_between_members_as_percent_of_their_mean_size": 28.6}, "B2GP-PLYP-D3(BJ) against ωB97M-V": {"on_each_member's_sign": {"agree": 3, "disagree": 0}, "on_each_pair's_order": {"agree": 3, "disagree": 0}, "mean_difference": -0.103, "mean_absolute_difference_as_percent_of_the_mean_size": 5.0, "mean_absolute_difference_in_changes_between_members_as_percent_of_their_mean_size": 4.8}, "CCSD(T) against ωB97M-V": {"on_each_member's_sign": {"agree": 3, "disagree": 0}, "on_each_pair's_order": {"agree": 3, "disagree": 0}, "mean_difference": -0.113, "mean_absolute_difference_as_percent_of_the_mean_size": 5.5, "mean_absolute_difference_in_changes_between_members_as_percent_of_their_mean_size": 30.2}}}, {"quantity": "the threshold at 0 K of dissociative ionisation, in eV", "methods_and_checks": ["A threshold is the least energy that an electron has to bring for the parts at rest, with no barrier or resonance calculated, and a negative one means that the step gives out energy. Single points in PySCF, in a triple-zeta basis with diffuse functions (quadruple zeta for CCSD(T)), on ωB97X-D3(BJ) structures, with a shared spin–orbit shift and, unless the value is vertical, zero-point energy. A member may never have been made. Each ion has the lowest form that any start reached. Other isomers weren't searched for, and may lie lower. The check that follows covers only the members that are marked as within it. On 16 measured thresholds of dissociative ionisation (of halomethanes, three hydrides and three carbonyls), ωB97M-V is off by a mean of 0.25 eV (2.1%), which passes the limit of 3% that was set beforehand, as do its trends."], "members": [{"member": "e⁻ + P(OEt) → P⁺ + OEt + 2 e⁻", "note": "OEt keeps 1 imaginary mode, of up to 64i cm⁻¹, which pushing the atoms that way didn't remove.", "ωB97M-V": 13.56, "PBE0-D3(BJ)": 13.73, "r²SCAN-D4": 13.8, "B2GP-PLYP-D3(BJ)": 13.63, "CCSD(T)": 13.69}, {"member": "e⁻ + P(OEt)2 → P(OEt)⁺ + OEt + 2 e⁻", "note": "OEt keeps 1 imaginary mode, of up to 64i cm⁻¹, which pushing the atoms that way didn't remove.", "ωB97M-V": 11.19, "PBE0-D3(BJ)": 11.22, "r²SCAN-D4": 11.17, "B2GP-PLYP-D3(BJ)": 11.22, "CCSD(T)": 11.33}, {"member": "e⁻ + P(OEt)3 → P(OEt)2⁺ + OEt + 2 e⁻", "note": "OEt keeps 1 imaginary mode, of up to 64i cm⁻¹, which pushing the atoms that way didn't remove.", "ωB97M-V": 10.07, "PBE0-D3(BJ)": 10.02, "r²SCAN-D4": 9.94, "B2GP-PLYP-D3(BJ)": 10.08, "CCSD(T)": 10.24}], "agreement": {"margin": 0.05, "all methods": {"on_each_member's_sign": {"agree": 3, "disagree": 0}, "on_each_pair's_order": {"agree": 3, "disagree": 0}}, "PBE0-D3(BJ) against ωB97M-V": {"on_each_member's_sign": {"agree": 3, "disagree": 0}, "on_each_pair's_order": {"agree": 3, "disagree": 0}, "mean_difference": 0.05, "mean_absolute_difference_as_percent_of_the_mean_size": 0.7, "mean_absolute_difference_in_changes_between_members_as_percent_of_their_mean_size": 6.3}, "r²SCAN-D4 against ωB97M-V": {"on_each_member's_sign": {"agree": 3, "disagree": 0}, "on_each_pair's_order": {"agree": 3, "disagree": 0}, "mean_difference": 0.03, "mean_absolute_difference_as_percent_of_the_mean_size": 1.1, "mean_absolute_difference_in_changes_between_members_as_percent_of_their_mean_size": 10.6}, "B2GP-PLYP-D3(BJ) against ωB97M-V": {"on_each_member's_sign": {"agree": 3, "disagree": 0}, "on_each_pair's_order": {"agree": 3, "disagree": 0}, "mean_difference": 0.0367, "mean_absolute_difference_as_percent_of_the_mean_size": 0.3, "mean_absolute_difference_in_changes_between_members_as_percent_of_their_mean_size": 1.7}, "CCSD(T) against ωB97M-V": {"on_each_member's_sign": {"agree": 3, "disagree": 0}, "on_each_pair's_order": {"agree": 3, "disagree": 0}, "mean_difference": 0.147, "mean_absolute_difference_as_percent_of_the_mean_size": 1.3, "mean_absolute_difference_in_changes_between_members_as_percent_of_their_mean_size": 1.1}}}, {"quantity": "the threshold at 0 K of dissociative attachment, with the electron on what remains, in eV", "methods_and_checks": ["A threshold is the least energy that an electron has to bring for the parts at rest, with no barrier or resonance calculated, and a negative one means that the step gives out energy. Single points in PySCF, in a triple-zeta basis with diffuse functions (quadruple zeta for CCSD(T)), on ωB97X-D3(BJ) structures, with a shared spin–orbit shift and, unless the value is vertical, zero-point energy. A member may never have been made. Each ion has the lowest form that any start reached. Other isomers weren't searched for, and may lie lower. Thresholds of attachment aren't checked against measurements."], "members": [{"member": "e⁻ + P(OEt) → P⁻ + OEt", "note": "OEt keeps 1 imaginary mode, of up to 64i cm⁻¹, which pushing the atoms that way didn't remove.", "ωB97M-V": 2.52, "PBE0-D3(BJ)": 2.45, "r²SCAN-D4": 2.42, "B2GP-PLYP-D3(BJ)": 2.62, "CCSD(T)": 2.53}, {"member": "e⁻ + P(OEt)2 → P(OEt)⁻ + OEt", "note": "OEt keeps 1 imaginary mode, of up to 64i cm⁻¹, which pushing the atoms that way didn't remove.", "ωB97M-V": 2.9, "PBE0-D3(BJ)": 2.78, "r²SCAN-D4": 2.74, "B2GP-PLYP-D3(BJ)": 2.97, "CCSD(T)": 2.93}, {"member": "e⁻ + P(OEt)3 → P(OEt)2⁻ + OEt", "note": "OEt keeps 1 imaginary mode, of up to 64i cm⁻¹, which pushing the atoms that way didn't remove.", "ωB97M-V": 3.33, "PBE0-D3(BJ)": 3.21, "r²SCAN-D4": 3.16, "B2GP-PLYP-D3(BJ)": 3.41, "CCSD(T)": 3.41}], "agreement": {"margin": 0.05, "all methods": {"on_each_member's_sign": {"agree": 3, "disagree": 0}, "on_each_pair's_order": {"agree": 3, "disagree": 0}}, "PBE0-D3(BJ) against ωB97M-V": {"on_each_member's_sign": {"agree": 3, "disagree": 0}, "on_each_pair's_order": {"agree": 3, "disagree": 0}, "mean_difference": -0.103, "mean_absolute_difference_as_percent_of_the_mean_size": 3.5, "mean_absolute_difference_in_changes_between_members_as_percent_of_their_mean_size": 6.2}, "r²SCAN-D4 against ωB97M-V": {"on_each_member's_sign": {"agree": 3, "disagree": 0}, "on_each_pair's_order": {"agree": 3, "disagree": 0}, "mean_difference": -0.143, "mean_absolute_difference_as_percent_of_the_mean_size": 4.9, "mean_absolute_difference_in_changes_between_members_as_percent_of_their_mean_size": 8.6}, "B2GP-PLYP-D3(BJ) against ωB97M-V": {"on_each_member's_sign": {"agree": 3, "disagree": 0}, "on_each_pair's_order": {"agree": 3, "disagree": 0}, "mean_difference": 0.0833, "mean_absolute_difference_as_percent_of_the_mean_size": 2.9, "mean_absolute_difference_in_changes_between_members_as_percent_of_their_mean_size": 3.7}, "CCSD(T) against ωB97M-V": {"on_each_member's_sign": {"agree": 3, "disagree": 0}, "on_each_pair's_order": {"agree": 3, "disagree": 0}, "mean_difference": 0.04, "mean_absolute_difference_as_percent_of_the_mean_size": 1.4, "mean_absolute_difference_in_changes_between_members_as_percent_of_their_mean_size": 8.6}}}]}